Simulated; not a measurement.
{"formula": "Rh3P2", "space_group": "P-4m2", "property": "surface energy and work function", "of": {"face": "(0 0 1)", "termination": "Rh, with P at 0.70 Å beneath it as cut"}, "method": {"name": "r²SCAN on a slab", "program": "dft", "known_error": "In our r²SCAN tests, work functions were 0.2 eV too low on average and up to 0.7 (37 faces of 16 crystals), and five elements' mean surface energies within 21% of measurement; compounds' are untested."}, "notes": ["The surface stress is rough: in our test on one face of a metal, it went from 0.8 to 1.9 N/m with the mesh and the thickness.", "The cut breaks 35.8 Rh–Rh (2.88 Å) and 17.9 Rh–P (2.33 Å) bonds per nm², for the two new faces together.", "The slab is bare and stoichiometric. A learned potential (PET-OMat) chose its cut and starting positions, from which r²SCAN relaxed it. A reconstruction may have been missed, and no other thickness was tried."], "values": {"surface_energy_J_per_m2": 1.86, "work_function_eV": 4.91, "tensile_surface_stress_averaged_over_directions_N_per_m": 5.7, "outer_atoms_move_out_from_slab_middle_A": {"Rh": -0.06}}, "structure": {"cell": {"a": 3.344, "c": 6.207}, "sites": [["Rh", "1a", 0, 0, 0], ["Rh", "2g", 0, 0.5, 0.3683], ["P", "2g", 0, 0.5, 0.7442]], "relaxed_in": "r²SCAN", "starting_structure": "a calculated one from the Materials Project", "slab": {"atoms": 15, "thickness_A": 18.6, "surface_cell": {"a": 3.34, "b": 3.34, "gamma": 90.0}}}, "ground_state": {"method": "r²SCAN", "program": "dft", "energy_above_hull_meV_per_atom": 67, "magnetic_order": "none"}, "run_times": {"this_property": ["The learned potential PET-OMat, first guess at the structure, which DFT may not use (5 atoms): 11 s on 4 vCPUs (AMD EPYC).", "The learned potential PET-OMat, screening and relaxations of candidate slabs, 3 runs (at most 112 atoms): from 28 s (1 face) to 2.7 min (12 faces) on 16 vCPUs, summing to 4.1 min.", "r²SCAN relaxation in a fixed cell, 4 runs (cell with vacuum): from 10 s (15 atoms, 121 k-points, 4 steps) to 2.0 min (50 atoms, 36 k-points, 5 steps) on 16 vCPUs (AMD EPYC), summing to 4.7 min.", "r²SCAN single point, 4 runs: from 22 s (10 atoms, 1,620 k-points) to 2.5 min (50 atoms, 81 k-points, cell with vacuum) on 16 vCPUs (AMD EPYC), summing to 5.1 min.", "r²SCAN single point, 4 runs: from 20 s (5 atoms, 3,179 k-points) to 2.3 min (5 atoms, 4,320 k-points) on 4 vCPUs (AMD EPYC), summing to 3.8 min.", "Together these used 4.0 vCPU-hours.", "These runs were for 4 cuts of its faces together."]}}